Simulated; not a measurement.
{"formula": "SmFeO3", "space_group": "Pnma", "property": "electric field gradients and quadrupole couplings", "method": {"name": "r²SCAN+U (U = 2.5 eV on Fe)", "program": "our DFT code", "known_error": "In our tests on 74 crystals, none a known magnet or with a U, 83 quadrupole couplings lay typically 10% from the measured ones, but small ones can be far off, and in four salts with nearly degenerate d orbitals Fe's Mössbauer splittings were mostly 1.6 to 3 times too large."}, "notes": ["The gradients are for atoms at rest. Vzz is the tensor's principal value of largest size. A coupling is the size of eQVzz/h, for the isotope's tabulated quadrupole moment Q (Stone, IAEA, INDC(NDS)-0833, 2021). A site's number counts its element's sites in the structure's order.", "The gradients are those of the magnetic state, whose order, uneven filling of the orbitals or slight distortion can give a site a gradient or an asymmetry that the structure's symmetry forbids. Where it makes a site's atoms differ, the largest is given. An NQR line leaves out the hyperfine field of that order, which would split it.", "Any hyperfine field from the 4f moments of Sm is left out.", "The remaining notes are on the crystal's structure and ground state.", "Sm is calculated as trivalent, with its 4f electrons held in the core, so their moment and levels are left out. Its PAW file is pslibrary's, regenerated with an added f projector that was set by agreement with VASP.", "Sm's empty 4f level may really lie below the conduction band, and narrow the gap.", "In our tests on oxides, the gap in r²SCAN with a U missed measured ones by 0.5 eV on average, and was about as often too wide as too narrow.", "r²SCAN+U can choose the wrong magnetic order, or give one to a crystal that really has none."], "caution": "The crystal's structure or ground state is in some doubt; see the notes after the results.", "structure": {"cell": {"a": 5.626, "b": 7.716, "c": 5.384}, "sites": [["Sm", "4c", 0.061, 0.25, 0.5157], ["Fe", "4a", 0, 0, 0], ["O", "4c", 0.4697, 0.25, 0.4024], ["O", "8d", 0.2012, 0.5512, 0.3]], "relaxed_in": "r²SCAN+U (U = 2.5 eV on Fe)", "starting_structure": "a measured one from the Crystallography Open Database"}, "values": {"sites": {"Sm": {"Vzz_1e21_V_per_m2": null}, "Fe": {"Vzz_1e21_V_per_m2": 1.28, "asymmetry": 0.52}, "O1": {"Vzz_1e21_V_per_m2": 4.1, "asymmetry": 0.19, "Vzz_axis": "along b", "isotope": "17O", "quadrupole_coupling_size_MHz": 2.54, "highest_NQR_line_MHz": 0.756}, "O2": {"Vzz_1e21_V_per_m2": 4.03, "asymmetry": 0.62, "Vzz_axis": "at 18° to its shortest bond (to Fe)", "isotope": "17O", "quadrupole_coupling_size_MHz": 2.49, "highest_NQR_line_MHz": 0.703}}}, "ground_state": {"method": "r²SCAN+U", "program": "our DFT code", "energy_above_hull_meV_per_atom": 0, "magnetic_order_without_4f_moments": "antiferromagnetic"}, "notes_on_the_results": {"notes": ["In 10²¹ V/m², Vzz comes out as −12.7 (asymmetry 0.07) at Sm. That isn't given as a value, since the 4f electrons are frozen as a round shell, which leaves out their own gradient.", "By Löwdin's projections, O1's p orbital along the axis of Vzz holds 1.67 electrons, and the two across it 1.72 each on average; O2's p orbital along the axis of Vzz holds 1.67 electrons, and the two across it 1.72 each on average. These counts move charge from anions to cations, so they compare only between sites with like neighbours, and to about 0.03 electron. In our tests an imbalance of under 0.2 electron followed the gradient poorly.", "The remaining notes are on the crystal's structure and ground state.", "Learned potentials relaxed some other structures of this formula and put them higher, and DFT didn't calculate them, so one may still be lower."]}, "run_times": {"this_property": ["Our DFT code, r²SCAN+U single point with electric field gradients (20 atoms, 180 k-points, spin-polarised): 32 s on 16 vCPUs (AMD EPYC).", "Our DFT code, r²SCAN+U single point (20 atoms, 180 k-points, spin-polarised): 34 s on 16 vCPUs (AMD EPYC).", "Together these used 18 vCPU-minutes."]}}